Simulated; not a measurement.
{"formula": "CuNb2O6", "space_group": "P2_1/c", "property": "magnetic ground state among collinear orders", "method": {"name": "r²SCAN", "program": "dft", "known_error": "On insulators without a U in our tests, it told rightly whether a magnet has a net moment or is an antiferromagnet in 124 of 135, missed measured ordered moments by 0.4 μB on average, and gave an order to 9 of 22 that really have none."}, "notes": ["The moments are spins alone, and a site's is that within a sphere whose radius is about 0.4 of its atom's shortest bond.", "A label such as O2 counts that element's sites, in the structure's order."], "caution": "Some of these results are doubtful; see the notes after them.", "values": {"magnetic_order": "antiferromagnetic", "kind_of_order_is_decided_in_this_method": true, "net_moment_μB_per_formula_unit": 0.0, "site_moments_μB": {"Cu": [0.69, -0.69], "O2": [0.1, -0.1], "O5": [0.06, -0.06], "O6": [0.05, -0.05]}, "list_of_orders": [{"order": "the ground state's order (spins opposed in none of the Cu–Cu pairs at 3.01 Å, all at 3.13 Å, all at 4.64 Å and all at 7.60 Å)", "energy_meV_per_magnetic_atom": -2.9}, {"order": "spins opposed in none of the Cu–Cu pairs at 3.01 Å, all at 3.13 Å, all at 4.64 Å and half at 7.60 Å", "energy_meV_per_magnetic_atom": -2.8}, {"order": "spins opposed in none of the Cu–Cu pairs at 3.01 Å, all at 3.13 Å, all at 4.64 Å and none at 7.60 Å", "energy_meV_per_magnetic_atom": -2.8}, {"order": "spins opposed in none of the Cu–Cu pairs at 3.01 Å, all at 3.13 Å, none at 4.64 Å and half at 7.60 Å", "energy_meV_per_magnetic_atom": -2.6}, {"order": "spins opposed in all of the Cu–Cu pairs at 3.01 Å, all at 3.13 Å, all at 4.64 Å and none at 7.60 Å", "energy_meV_per_magnetic_atom": -1.1}, {"order": "parallel spins", "energy_meV_per_magnetic_atom": 0}]}, "structure": {"cell": {"a": 5, "b": 14.22, "c": 5.786, "beta": 92.35}, "sites": [["Cu", "4e", 0.2497, 0.0023, 0.1537], ["Nb", "4e", 0.2372, 0.6584, 0.2083], ["Nb", "4e", 0.2707, 0.1623, 0.6517], ["O", "4e", 0.0511, 0.5987, 0.932], ["O", "4e", 0.073, 0.5773, 0.4067], ["O", "4e", 0.0979, 0.246, 0.3453], ["O", "4e", 0.4012, 0.7449, 0.9132], ["O", "4e", 0.4443, 0.0789, 0.8398], ["O", "4e", 0.4363, 0.0967, 0.3563]], "relaxed_in": "r²SCAN", "starting_structure": "a measured one from the Crystallography Open Database"}, "ground_state": {"method": "r²SCAN", "program": "dft", "energy_above_hull_meV_per_atom": 2}, "notes_on_the_results": {"notes": ["By their coarse meshes of k-points, the list's energies can be several meV off.", "Spins are parallel out to 3.01 Å, and opposed in all of the Cu–Cu pairs at 3.13 Å. The spins form (100) layers 2.5 Å apart, two up and two down.", "This is the lowest state found from 18 collinear starts. The list's distances and energies, per Cu, are from rougher runs with fewer k-points, on the structure relaxed from parallel spins. With the full k-points, and relaxed only where that promised a gain, this state lies 2.9 meV per Cu below parallel spins. The list leaves out further states, from −1.1 up.", "Without a U, the gap in r²SCAN of a compound with moments on an open d shell can be several times too narrow."]}}